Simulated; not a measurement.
{"fragment": "H", "formula": "H", "covered_by": "C*, 15 in the cell, or 10.7 a nm²", "face": "Al₃Ti(110)", "about": "Part of a network of reactions for the thermal atomic layer deposition of Al3Ti on itself. The slab was cut from the crystal at rev-vdW-DF2's lattice (a = 3.833, c = 8.610 Å), and is 8.1 Å thick, with its lowest 57% of atoms held and Al outermost. In rev-vdW-DF2 it had the lowest surface energy of 23 endings of 9 low-index faces that aren't polar, each in its smallest cell, at chemical potentials midway between those of the film's equilibria with its two neighbouring solids. In rev-vdW-DF2's tests of this slab with Cl, CO and an adatom, a finer k-mesh than the energies' moved an energy of adsorption by up to 0.03 eV (1.9%), a wider cell (where the site was the same) by 0.007 eV (0.5%), and more held layers by 0.07 eV (4.5%), where the percentages are of those energies' mean size.", "method": "Plane-wave PAW DFT in our DFT code. rev-vdW-DF2 made the structures and vibrations, from starts that learned potentials proposed, and r²SCAN+rVV10, optB88-vdW and RPBE are single points on those structures. optB88-vdW is close kin to rev-vdW-DF2, so their agreement shows little. RPBE has no dispersion, so it binds large fragments too weakly, to the slab and to each other. A star marks what is adsorbed. Energies are electronic, with no zero-point energy unless they say so. PET-MAD ran with D3 dispersion. The slab is Al66Ti18, with its lowest 48 atoms held, in a cell of 1.40 nm² by 22.5 Å, with a dipole correction. Its k-mesh is 2×2 shifted for structures and 3×3 shifted for energies, which are extrapolated from a Gaussian smearing of 0.2 eV. Each energy had a search for lower electronic states. rev-vdW-DF2's also tested for a magnet, and the other methods have spin only where it found one. In a bond or a structure the slab's atoms are marked (s) and the layer's (l), and z is from the slab's highest atom under the layer alone. Atoms count as bonded within 1.22 times the sum of their covalent radii plus 0.1 Å, and hollows of different stacking aren't told apart. Wavenumbers are with the slab held still, so by the reduced mass the stretch of a bond to one of its atoms is too low, by up to about half where that atom is much the lighter. The layer is held still too, so the stretch of a heavy atom's bond to one of its light atoms can be several times too low. The layer's copies are spectators, and whatever the equation names is added to them. Every structure has that same count, which stay whole on the slab but are arranged anew, and its energy is taken against the layer alone, as its own search arranged it, which needn't be the lowest way. What is added can squeeze the spectators into the rest of a small cell, which can cost more than on a wide face at this coverage. Only a metal atom that is added, bare or in a complex, may bond to spectators, and not if one of its ligands is their like. Any other bond to one counts as another species, and so as another step. Whether such a layer would form, or last at a process's temperature, isn't tested here.", "the_layer_alone_in_rev-vdW-DF2": {"copies_by_their_bonds": {"C to 4 Al and 1 Ti": 6, "C to 3 Al and 1 Ti": 4, "C to 4 Al and 2 Ti": 3, "C to 5 Al and 1 Ti": 2}, "copies_under_a_slab_atom": 9, "it_rebuilds_the_face": "It moves atoms of the slab by up to about 1.7 Å."}, "known_errors": ["Against 9 binding energies of H, O and small molecules on Ru, Rh and Ir, derived from measurements, the mean absolute error was 0.33 eV (29% of the mean size) in rev-vdW-DF2, 0.49 (43%) in r²SCAN+rVV10, 0.33 (29%) in optB88-vdW and 0.29 (25%) in RPBE. In rev-vdW-DF2, all of them were too strong. RPBE's error is mostly that of NH₃ and two alkanes, which it binds too weakly or not at all. In rev-vdW-DF2, 7 differences between them of over 0.2 eV (0.61 on average) were 25% off, and 100% had the right sign. So rev-vdW-DF2 missed our pass mark (0.2 eV and 25%, with differences under 50% off and 85% right in sign). Trends between faces are barely tested. No measured case had a halogen, a precursor or a large ligand, or was on Mo or a compound.", "That check is of clean faces. Among spectators only two values were checked, water's binding among O on Ru and CO's barrier to burning among O on Rh (with 0.44 of a layer, against the measured 0.5), and the mean absolute error was 0.18 eV (20% of the mean size) in rev-vdW-DF2, 0.33 (37%) in r²SCAN+rVV10, 0.18 (21%) in optB88-vdW and 0.27 (30%) in RPBE. These are too few for a pass.", "A lower arrangement may exist. A fragment that is no step's reactant has seldom had such a start.", "Of 161 random states and tops on covered faces, a search twice as long from another seed found one lower by over 0.1 eV for 29 (18%), by 1.12 eV at most, and only a higher one for 25. It found one for 1 of the 2 that had none.", "In 14 random cases with no spin in the narrower cells, VASP's r²SCAN+rVV10 gave the saddles' heights over their two ends within 0.008 eV of this program's on average (1.0% of their mean size), and 0.04 eV at worst."], "search": "The learned potential PET-MAD relaxed 124 starts, and then 64 changes to the lowest. Some were set aside, as two spectators came within bonding distance (52 starts); it bonded to a spectator (8 starts); one of the slab's atoms left its site (2 starts). Another learned potential relaxed the lowest again. DFT relaxed 3 of the proposed structures.", "reaction": "0.5 H2(g) → H*", "its_energy_eV": {"covered": {"rev-vdW-DF2": -0.66, "r²SCAN+rVV10": -0.81, "optB88-vdW": -0.69, "RPBE": -0.61, "range": "0.20 eV, 29% of their mean size (0.15 eV without RPBE)", "signs": "agree"}, "clean": {"rev-vdW-DF2": -0.15, "r²SCAN+rVV10": -0.18, "optB88-vdW": -0.14, "RPBE": 0.01}}, "rise_from_the_clean_face_eV": {"rev-vdW-DF2": -0.51, "r²SCAN+rVV10": -0.63, "optB88-vdW": -0.55, "RPBE": -0.63, "range": "0.12 eV, 21% of their mean size (0.12 eV without RPBE)", "signs": "agree"}, "in_rev-vdW-DF2": {"bonded": "H to 2 Al", "bonded_on_the_clean_face": "H to 2 Al and 1 Ti", "bonds_to_the_slab_Å": {"H1–Al(s)": [1.81, 1.88]}, "bader_charge_e": "not given, as its basins were doubtful", "work_function_eV": {"the_layer_alone": 4.17, "with_it": 4.08}, "wavenumbers_cm-1": "604 765 1220", "to_the_nearest_spectators_Å": ["H1–C(l) 2.64", "H1–C(l) 3.30", "H1–C(l) 3.40"], "structure_Å": "H1 0.00 0.00 0.79; Al(s) -1.30 0.45 -0.39; Al(s) 1.45 0.16 -0.39; C(l) 0.19 0.75 -1.74; C(l) -2.32 -0.91 -1.38; C(l) -2.25 2.16 -0.57"}, "notes_on_the_results": {"doubts": ["H*, with the layer, moves an atom of the slab by about 1.61 Å, so it doesn't simply lie on the face as that was cut."]}, "run_times": ["a search for a fragment's layers with the learned potential PET-MAD (108 atoms): 3,898 s on 16 vCPUs (AMD EPYC).", "anneals by molecular dynamics, and relaxations with a learned potential, and not DFT (99 atoms): 114 s on one shared H100.", "relaxations with a learned potential, and not DFT, 2 runs (99 to 100 atoms): 2 s each on one shared H100.", "rev-vdW-DF2 relaxation of a slab in our DFT code, 8 runs (99 to 100 atoms): 69 to 133 s each on 16 vCPUs (AMD EPYC, Intel Xeon).", "rev-vdW-DF2 single point on a slab in our DFT code, with a search for lower electronic states, 5 runs (99 to 100 atoms): 23 to 407 s each on 16 vCPUs (AMD EPYC, Intel Xeon).", "a search for a fragment's poses with the learned potential PET-MAD (85 atoms): 64 s on 16 vCPUs (Intel Xeon).", "a search for a fragment's poses among spectators with the learned potential PET-MAD (100 atoms): 772 s on 16 vCPUs (Intel Xeon).", "r²SCAN+rVV10 single point on a slab in our DFT code, with a search for lower electronic states, 3 runs (99 to 100 atoms): 101 to 113 s each on 16 vCPUs (AMD EPYC).", "optB88-vdW single point on a slab in our DFT code, with a search for lower electronic states, 3 runs (99 to 100 atoms): 49 to 58 s each on 16 vCPUs (AMD EPYC).", "RPBE single point on a slab in our DFT code, with a search for lower electronic states, 3 runs (99 to 100 atoms): 31 to 57 s each on 16 vCPUs (AMD EPYC, Intel Xeon).", "rev-vdW-DF2 force constants of an adsorbate by finite differences in our DFT code (100 atoms): 170 s on 16 vCPUs (AMD EPYC)."]}